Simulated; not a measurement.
{"material": "amorphous Zn₁O₀.₈₆N₀.₁ on Si", "family": "amorphous insulators on silicon, germanium and other cubic channels", "design": {"channel": "Si", "host": "Zn", "guest": null, "share": 0.5, "nitrogen": 0.1}, "what": "band alignment of amorphous Zn₁O₀.₈₆N₀.₁ and Si(001), as the mean of 10 stacks", "method": "A stack is periodic, with two abrupt interfaces on Si(001), and has no native oxide, interlayer, hydrogen or fixed charge. The insulator has just enough extra anions to take the electrons of the faces' cut bonds. The insulator was melted and quenched between the faces by the learned potential PET-MAD, with every mass set to 25 u, under restraints that keep the channel whole, its back bonds free of anions, the anions apart and the film unpolarised. Then r²SCAN relaxed it for up to about eight steps at one k-point, with the channel's inner planes held, and lined up the two sides by the potentials at their atoms. The insulator's edges are medians over 6 cells of the glass alone, which PET-MAD quenched and r²SCAN relaxed. They are from PBE0 with 1/ε∞ of exact exchange, in one snapshot of PET-MAD's zero-point and 300 K vibrations. The channel's edges are HSE06's at r²SCAN's lattice, with the valence edge raised as spin–orbit coupling raises r²SCAN's. The code is our DFT code, but for the channel's lattice and spin–orbit shift and the glass's ε∞, which are VASP's. The optical permittivity is from r²SCAN in VASP.", "check_against_measurements": {"summary": "This method failed its check, against internal photoemission from one group on 12 channels and photoemission from seven groups on silicon. Between channels, a change in the insulator's conduction edge over the channel's valence edge was 0.68 eV off (root mean square), where 0.5 was allowed and predicting no change gives 0.70. A change of insulator was 0.69 eV off for electrons, against 0.64, and 0.87 for holes, against 0.92. Without silica, both were about twice as far off as predicting no change. Against internal photoemission, the conduction edges of insulators other than silica lay 0.5 eV too low on silicon, on average, and 0.5 eV too high on germanium. Barriers for holes were 0.7 eV too high on average, and Al₂O₃'s and HfO₂'s on silicon 0.9 to 2.3 eV too high. Nine of the alloy channels weren't compared, SiGe among them. The channel's gap, which the barrier for electrons subtracts, is unchecked, as are the density, the permittivity and the bonds.", "properties": {}}, "caveats": ["The potential feels no long-range field, and it sets where the ions near the interface end up, and so the interface's dipole. Melting eight pairs again in r²SCAN moved their mean barriers by up to 0.7 eV, and the standard errors leave that out.", "A stack has a gap if r²SCAN gives it over 0.3 eV at its one k-point. The others are averaged in, and the mean is unsound if they are the majority.", "By our own rule, a cell is partly crystallised if its cations' strongest Bragg peak is over half a perfect crystal's. Glassy ones have 0.15 to 0.4 of it, and some lie between.", "The hybrid's gaps of these glasses can miss those of real films by about 2 eV either way. Silica's is 9.9 eV against a measured 8.9 (Afanas'ev and Stesmans, 2000)."], "percent_of_stacks_with_a_gap": 10.0, "channel_gap_ev": 1.117, "values": {"electron_barrier_ev": null, "hole_barrier_ev": null, "insulator_gap_ev": 2.433, "density_g_cm3": 5.099, "optical_permittivity": 4.516}, "standard_errors_of_sampling": {"electron_barrier_ev": 0.051, "hole_barrier_ev": 0.066, "insulator_gap_ev": 0.075, "density_g_cm3": 0.048, "optical_permittivity": 0.074}, "standard_deviation_between_stacks_ev": 0.136, "with_the_glass_edges_from": {"r2scan": {"electron_barrier_ev": null, "hole_barrier_ev": null}, "hse06": {"electron_barrier_ev": null, "hole_barrier_ev": null}, "dielectric_dependent_pbe0_at_rest": {"electron_barrier_ev": null, "hole_barrier_ev": null}}, "partly_crystallised_but_counted_with_the_rest": {"stacks": "0 of 10", "cells_of_the_glass": "0 of 6"}, "definitions": "The barrier for holes is the channel's valence edge less the insulator's, and that for electrons is the insulator's conduction edge less the channel's. By our own rule, the glass's valence edge passes over one filled level for every 20 anions, which in oxides usually puts it 0.2 to 0.7 eV under the highest, and with nitrogen can put it further. Its conduction edge passes over up to as many empty levels that are spread over fewer than ten atoms.", "notes_on_the_results": {"why_null": "Most of this design's stacks have no gap, so charge can cross their interfaces and pin the line-up. The mean barriers are left null, as are those of each stack with no gap."}, "run_times": ["r²SCAN and HSE06 on the channel's crystal in our DFT code (8 atoms): 26 s on 16 vCPUs (Intel Xeon).", "melt, quench and vibrations of the glass with PET-MAD, 6 runs (144 atoms): 1,784 to 2,940 s each on 4 vCPUs (AMD EPYC, Intel Xeon).", "r²SCAN relaxation of the glass in our DFT code, 6 runs (144 atoms): 286 to 1,308 s each on 16 vCPUs (AMD EPYC, Intel Xeon).", "levels of the glass in our DFT code, once with HSE06 and twice with dielectric-dependent PBE0, 6 runs (144 atoms): 701 to 1,025 s each on 16 vCPUs (AMD EPYC, Intel Xeon).", "melt and quench of the insulator on the channel with PET-MAD, 10 runs (263 atoms): 603 to 1,566 s each on 16 vCPUs (AMD EPYC, Intel Xeon).", "r²SCAN relaxation of the stack in our DFT code, 10 runs (263 atoms): 178 to 522 s each on 16 vCPUs (AMD EPYC, Intel Xeon)."]}